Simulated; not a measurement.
{"formula": "La2PdSn", "space_group": "Amm2", "property": "optical response and colour of a metal", "method": {"name": "r²SCAN", "program": "dft", "known_error": "In our tests on 21 metals, its reflectance near 633 nm missed the measured one by 4 percentage points in the median, but by 19 to 28 in copper, TiN and AuAl₂, and in an earlier test by 38 in VN."}, "notes": ["The spectrum is that of independent particles, without local fields or spin–orbit coupling. The free electrons' damping isn't calculated, but taken as 0.1 eV. The transitions between bands are smeared by 0.1 eV, and their lifetimes, which would smooth peaks and dips, are left out.", "A reflectance is a flat surface's at normal incidence, and the colour is that of its mirror reflection in daylight. They and ε are means over polarisations. The film is free-standing and has that mean ε, and the sunlight is AM1.5G. The sphere is far smaller than the wavelength, and a value for a range is a mean over photon energy.", "r²SCAN misplaces the f levels of La, so the transitions from or to them are unreliable.", "The lowest plasmon is taken as the first energy at which ε₁ rises through zero with an ε₂ under 2, or under 5 if that zero is sharp. The strongest peak of energy loss can lie far higher. Over 8 eV ε₁ often grazes zero, so the plasmon can be many eV wide, and another zero could have counted. Its energy hasn't been tested against measurement."], "structure": {"cell": {"a": 4.552, "b": 4.383, "c": 11.774}, "sites": [["La", "2a", 0, 0, 0], ["La", "2b", 0.5, 0, 0.2791], ["Pd", "2a", 0, 0, 0.7263], ["Sn", "2b", 0.5, 0, 0.5673]], "relaxed_in": "r²SCAN", "starting_structure": "a calculated one from the Open Quantum Materials Database"}, "values": {"unscreened_plasma_energy_of_free_electrons_eV": 2.11, "least_unscreened_plasma_energy_over_polarisations_eV": 1.27, "polarisation_of_plasmon_and_onset": "along b", "lowest_plasmon_eV": 11.92, "interband_onset_eV": null, "reflectance_percent": {"450 nm": 41, "550 nm": 46, "633 nm": 51, "650 nm": 51}, "permittivity_at_633_nm": {"ε1": -0.23, "ε2": 17}, "interband_ε2": {"0.5 eV": 45, "0.75 eV": 41, "1 eV": 30, "1.25 eV": 28, "1.5 eV": 21, "2 eV": 16, "3 eV": 10, "5 eV": 8.5}, "plasmonic_quality_−ε1/ε2_at_633_nm": 0.01, "colour_CIELAB": {"L*": 74, "a*": 2, "b*": 5, "C*": 5}, "sunlight_absorbed_by_an_opaque_piece_percent": 48, "daylight_through_a_10_nm_film_percent": 33, "width_of_hyperbolic_range_eV": 0.0, "absorption_of_a_small_sphere_in_water_um2_per_um3": {"400 to 700 nm": 19, "700 to 1350 nm": 5.9}, "mean_interband_ε2_from_800_to_2500_nm": 33}, "ground_state": {"method": "r²SCAN", "program": "dft", "energy_above_hull_meV_per_atom": 77, "magnetic_order": "none"}, "notes_on_the_results": {"notes": ["The free electrons' plasma energy is 2.11 eV (2.0 along a, 2.8 along b and 1.3 along c). The plasmon is given for light polarised along b, where the crystal conducts best. That polarisation's ε₁ first rises through zero at 0.47 eV, but with an ε₂ of 48 that is too damped to count as a plasmon. The lowest zero that is sharp, or has little loss, is the plasmon at 11.92 eV.", "Up to 8 eV, the mean ε₂ of the transitions between bands has local peaks of 48 at 0.6 eV and 8.8 at 4.9 eV. For light polarised along b, the ε₂ of the transitions between bands is already over 1 at 0.3 eV, the lowest energy that is looked at, so no onset is given. A clear window, in which it stays under 1 just above the plasmon, is looked for only where the plasmon lies under 5 eV.", "At 633 nm, by axis, ε is −1.3 + 13i along a, 1.3 + 15i along b and −0.71 + 23i along c. Depending on the polarisation, it reflects 48% along a, 47% along b and 56% along c, a contrast of 9 points.", "Between 0.5 and 5 eV, a small sphere of it in water absorbs with its most prominent peak at 4.15 eV, where its cross-section for each volume is 57 μm² per μm³ and ε is −1.6 + 5.9i for the polarisation that absorbs most. The sphere's plasmon needs ε₁ near −3.5 and a small ε₂.", "From 0.87 eV to 3.08 eV, ε₁ is negative for one polarisation and positive for another, and that is the widest of several such stretches. But to count as hyperbolic it has to be larger in size than ε₂ in both, and no such range is 0.05 eV wide. Within that stretch it comes nearest at 1.24 eV, where ε is −6.7 + 25i along a, 6.9 + 24i along b and 0.65 + 36i along c."]}, "run_times": {"this_property": ["r²SCAN single point with independent-particle optics (4 atoms, 480 k-points, 240-point k-mesh for the optics, 90 bands, k·p interpolation between the k-points): 70 s on 4 vCPUs (AMD EPYC)."]}}